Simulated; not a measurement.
{"formula": "CuCr2O6", "space_group": "P-1", "property": "magnetic ground state among collinear orders", "method": {"name": "r²SCAN+U (U = 1 eV on Cr)", "program": "dft", "known_error": "On oxides and halides with a U in our tests, it told rightly whether a magnet has a net moment or is an antiferromagnet in 158 of 184, missed measured ordered moments by 0.3 μB on average, and gave an order to 10 of 11 that really have none. Its competing phases and elements may have used one too. Put on one zero, their energies agreed within 0.13 meV per atom in nine of ten, but about one magnetic run in fifty ended in another state."}, "notes": ["The moments are spins alone, and a site's is that within a sphere whose radius is about 0.4 of its atom's shortest bond.", "A label such as O1 counts that element's sites, in the structure's order.", "r²SCAN binds monovalent Cu in oxides too weakly against divalent Cu and the metal, by about 0.1 eV for each Cu atom in our test against measurement. So it makes Cu₂O unstable against CuO and Cu, though the real one is stable."], "caution": "Some of these results are doubtful; see the notes after them.", "values": {"magnetic_order": "ferrimagnetic", "kind_of_order_is_decided_in_this_method": false, "net_moment_μB_per_formula_unit": 1.0, "magnetisation_T": 0.11, "site_moments_μB": {"Cu": -0.59, "Cr": 0.81, "O1": -0.15, "O3": -0.09}, "list_of_orders": [{"order": "the ground state's order (spins opposed in none of the Cr–Cr pairs at 2.94 Å, none at 3.00 Å, all of the Cr–Cu pairs at 3.24 Å, all at 3.33 Å and none of the Cr–Cr pairs at 3.66 Å)", "energy_meV_per_magnetic_atom": 0}, {"order": "spins opposed in none of the Cr–Cr pairs at 2.94 Å, none at 3.00 Å, all of the Cr–Cu pairs at 3.24 Å, none at 3.33 Å and none of the Cr–Cr pairs at 3.66 Å", "energy_meV_per_magnetic_atom": 0.2}, {"order": "spins opposed in all of the Cr–Cr pairs at 2.94 Å, all at 3.00 Å, all of the Cr–Cu pairs at 3.24 Å, none at 3.33 Å and none of the Cr–Cr pairs at 3.66 Å", "energy_meV_per_magnetic_atom": 4.9}, {"order": "spins opposed in none of the Cr–Cr pairs at 2.94 Å, all at 3.00 Å, all of the Cr–Cu pairs at 3.24 Å, none at 3.33 Å and all of the Cr–Cr pairs at 3.66 Å", "energy_meV_per_magnetic_atom": 16.0}]}, "structure": {"cell": {"a": 3.662, "b": 4.996, "c": 6.368, "alpha": 78.21, "beta": 86.43, "gamma": 73.92}, "sites": [["Cu", "1a", 0, 0, 0], ["Cr", "2i", 0.2128, 0.529, 0.6783], ["O", "2i", 0.0969, 0.8363, 0.7451], ["O", "2i", 0.2572, 0.5134, 0.3852], ["O", "2i", 0.3102, 0.2513, 0.8837]], "relaxed_in": "r²SCAN+U (U = 1 eV on Cr)", "starting_structure": "a guess, made by putting other elements into another crystal's structure, and relaxing or resizing it with learned potentials"}, "ground_state": {"method": "r²SCAN+U", "program": "dft", "energy_above_hull_meV_per_atom": 75}, "notes_on_the_results": {"notes": ["By their coarse meshes of k-points, the list's energies can be several meV off.", "The magnetic order is undecided, since the lowest states are too close to rank with confidence. One of them has opposed spins and no net moment, and the values are for another. Spins are parallel out to 3.00 Å, and opposed in all of the Cr–Cu pairs at 3.24 Å and in all at 3.33 Å. The pairs that O bridges at over 140° are Cr–O–Cr at 3.66 Å (150°), all parallel.", "No state is clearly lower than this one, of those found from 20 collinear starts. The list's distances and energies, per Cu or Cr atom, are from rougher runs with fewer k-points, on the structure relaxed from parallel spins. Some spins of a parallel start turned over by themselves, so there is no relaxed parallel state to compare with. The gap depends on the order: in r²SCAN+U and on the same k-points, another state, with opposed spins and no net moment, has a gap that is 0.11 eV wider. The list leaves out further states, from +8.2 up.", "By our own fit to the orders' energies, the couplings compete. So a non-collinear order, which this search leaves out, may be lower.", "The electrons with a U may settle in several states, and this is the lowest that a search found in this cell.", "The crystal has moments on Cu, which has no U, and in our tests on such compounds the gap in r²SCAN+U was typically a third of HSE06's."]}}